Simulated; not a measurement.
{"formula": "Gd2O2(CO3)", "space_group": "Ama2", "property": "electric field gradients and quadrupole couplings", "method": {"name": "r²SCAN", "program": "dft", "known_error": "In our tests on 74 crystals, none a known magnet or with a U, 83 quadrupole couplings lay typically 10% from the measured ones, but small ones can be far off, and in four salts with nearly degenerate d orbitals Fe's Mössbauer splittings were mostly 1.6 to 3 times too large."}, "notes": ["The gradients are for atoms at rest. Vzz is the tensor's principal value of largest size. A coupling is the size of eQVzz/h, for the isotope's tabulated quadrupole moment Q (Stone, IAEA, INDC(NDS)-0833, 2021). A site's number counts its element's sites in the structure's order.", "Spin–orbit coupling is left out, which can move the gradients at and beside Gd. In our tests it moved some heavy elements' by next to nothing, and Bi's in Bi₂Se₃ by over half.", "The gradient at Gd is less sure than the known error says: in our tests on three metals, Gd's was 0.4 to 1.6 times the measured one.", "The gradients are those of the magnetic state, whose order, uneven filling of the orbitals or slight distortion can give a site a gradient or an asymmetry that the structure's symmetry forbids. Where it makes a site's atoms differ, the largest is given. An NQR line leaves out the hyperfine field of that order, which would split it.", "The remaining notes are on the crystal's structure and ground state.", "The gap in r²SCAN is typically 20 to 30% too narrow, by our tests.", "r²SCAN can choose the wrong magnetic order, or give one to a crystal that really has none."], "caution": "Some of these results are doubtful; see the notes after them.", "values": {"sites": {"Gd": {"Vzz_1e21_V_per_m2": -7.0, "asymmetry": 0.33, "isotope": "155Gd", "quadrupole_coupling_size_MHz": 215, "highest_NQR_line_MHz": 109}, "C": {"Vzz_1e21_V_per_m2": 2.92, "asymmetry": 0.17}, "O1": {"Vzz_1e21_V_per_m2": 10.4, "asymmetry": 0.87, "Vzz_axis": "towards a neighbouring C", "isotope": "17O", "quadrupole_coupling_size_MHz": 6.46, "highest_NQR_line_MHz": 1.75}, "O2": {"Vzz_1e21_V_per_m2": -1.25, "asymmetry": 0.22, "Vzz_axis": "along a (towards a neighbouring Gd)", "isotope": "17O", "quadrupole_coupling_size_MHz": 0.772, "highest_NQR_line_MHz": 0.229}, "O3": {"Vzz_1e21_V_per_m2": 12.7, "asymmetry": 0.89, "Vzz_axis": "towards a neighbouring C", "isotope": "17O", "quadrupole_coupling_size_MHz": 7.86, "highest_NQR_line_MHz": 2.11}}}, "structure": {"cell": {"a": 15.332, "b": 6.688, "c": 3.951}, "sites": [["Gd", "8c", 0.0938, 0.1674, 0], ["C", "4b", 0.25, 0.0359, 0.3878], ["O", "4b", 0.25, 0.1254, 0.1043], ["O", "8c", 0.0573, 0.3318, 0.5024], ["O", "8c", 0.1757, 0.4932, 0.0225]], "relaxed_in": "r²SCAN", "starting_structure": "a guess, made by putting other elements into another crystal's structure, and relaxing or resizing it with learned potentials"}, "ground_state": {"method": "r²SCAN", "program": "dft", "energy_above_hull_meV_per_atom": 0, "magnetic_order": "antiferromagnetic"}, "notes_on_the_results": {"notes": ["By Löwdin's projections, O1's p orbital along the axis of Vzz holds 1.45 electrons, and the two across it 1.69 each on average; O2's p orbital along the axis of Vzz holds 1.68 electrons, and the two across it 1.65 each on average; O3's p orbital along the axis of Vzz holds 1.42 electrons, and the two across it 1.72 each on average. These counts move charge from anions to cations, so they compare only between sites with like neighbours, and to about 0.03 electron. In our tests such counts followed large changes of a gradient, but not always those of about 10%.", "Where the asymmetry is near 1, Vzz's sign and axis say little."]}, "run_times": {"this_property": ["r²SCAN single point with electric field gradients (16 atoms, 200 k-points, spin-polarised): 92 s on 16 vCPUs (Intel Xeon).", "r²SCAN single point (16 atoms, 200 k-points, spin-polarised): 1.8 min on 16 vCPUs (Intel Xeon).", "Together these used 53 vCPU-minutes."]}}